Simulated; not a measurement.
{"formula": "Mn2VS4", "space_group": "P-1", "property": "magnetic ground state among collinear orders", "method": {"name": "r²SCAN", "program": "dft", "known_error": "On metals of V to Ni other than oxides and halides in our tests, it told rightly whether a magnet has a net moment or is an antiferromagnet in 82 of 96, made strong magnets' net moments 14% too large on average, and gave moments to 13 of 22 that have no magnetic order. Its competing phases and elements may have used any of our builds. Put on one zero, their energies agreed within 0.13 meV per atom in nine of ten, but about one magnetic run in fifty ended in another state."}, "notes": ["The moments are spins alone, and a site's is that within a sphere whose radius is about 0.4 of its atom's shortest bond.", "A label such as S1 counts that element's sites, in the structure's order.", "Plain r²SCAN's moments in the antiferromagnetic metals that we tested were about right where the measured ones are large, but 1 to 2 μB too high where those are about 2 μB or less. Plain r²SCAN also gives moments, small or large, to many metals that have no magnetic order."], "caution": "Some of these results are doubtful; see the notes after them.", "values": {"magnetic_order": "antiferromagnetic", "kind_of_order_is_decided_in_this_method": true, "net_moment_μB_per_formula_unit": 0.0, "site_moments_μB": {"Mn": [3.65, -3.65], "V": [1.98, -1.98], "S1": [0.04, -0.04], "S2": [0.03, -0.03]}, "list_of_orders": [{"order": "parallel spins", "energy_meV_per_magnetic_atom": 0}, {"order": "the ground state's order (spins opposed in all of the Mn–V pairs at 3.03 Å, half of the Mn–Mn pairs at 3.32 Å, half at 3.78 Å, half of the Mn–V pairs at 4.42 Å and none at 4.70 Å)", "energy_meV_per_magnetic_atom": 2.7}, {"order": "spins opposed in none of the Mn–V pairs at 3.03 Å, all of the Mn–Mn pairs at 3.32 Å, none at 3.78 Å, all of the Mn–V pairs at 4.42 Å and none at 4.70 Å", "energy_meV_per_magnetic_atom": 5.4}, {"order": "Mn opposed to V (spins opposed in all of the Mn–V pairs at 3.03 Å, none of the Mn–Mn pairs at 3.32 Å, none at 3.78 Å, all of the Mn–V pairs at 4.42 Å and all at 4.70 Å)", "energy_meV_per_magnetic_atom": 45}]}, "structure": {"cell": {"a": 3.601, "b": 6.065, "c": 6.435, "alpha": 63.72, "beta": 76.23, "gamma": 85.31}, "sites": [["Mn", "2i", 0.309, 0.2874, 0.4661], ["V", "1a", 0, 0, 0], ["S", "2i", 0.1071, 0.4435, 0.7527], ["S", "2i", 0.3919, 0.0386, 0.2544]], "relaxed_in": "r²SCAN", "starting_structure": "a calculated one from the Open Quantum Materials Database"}, "ground_state": {"method": "r²SCAN", "program": "dft", "energy_above_hull_meV_per_atom": 42}, "notes_on_the_results": {"notes": ["By their coarse meshes of k-points, the list's energies can be several meV off.", "The crystal's relaxation began in space group C2/m with 7 atoms in the primitive cell, and didn't keep that symmetry.", "Spins are opposed in all of the Mn–V pairs at 3.05 Å and in none of the Mn–Mn pairs at 3.25 Å. The spins form alternating (−1 1 2) layers, 2.1 Å apart.", "This is the lowest state found from 27 collinear starts. The list's distances and energies, per Mn or V atom, are from rougher runs with fewer k-points, on one structure from earlier in the search, far from the final one. With the two compared states relaxed and with the full k-points, this state lies 35 meV per Mn or V atom below parallel spins. The list leaves out further states, from +14.5 up.", "This order ends lower than in the list, after a relaxation that strains the crystal by up to 6.4% and shifts atoms by up to 0.15 Å.", "The ground state's bands, in r²SCAN, touch or overlap only slightly, and that functional can close a real gap."]}}